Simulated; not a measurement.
{"formula": "CsKPbO3", "space_group": "Cmcm", "property": "orbital make-up of the electronic states", "method": {"name": "r²SCAN, with Löwdin's projections of the states", "program": "our DFT code", "known_error": "In our tests on 61 crystals, our DFT code and VASP agreed within 0.05 eV on a centre and 1 point on a share nine times in ten, but another choice of orbitals often changes a share by 10 to 60% of itself, and typically moves a centre by 0.1 eV, or by 0.3 for an early metal's d and 0.7 for a metal's p."}, "notes": ["Our DFT code projects the states on free atoms' orbitals, made orthogonal by Löwdin's method, and our own script averages over energy, so counts and shares are approximate.", "A shell's centre is the mean energy of the middle 80% of its filled states, over all its element's atoms, and its marks are the means around their 10% and 90% points. Its count includes its share of the bonds, so a formally empty shell has one too.", "What a shell has below the lowest energy that is counted, as in the 2s bands of N, O and F, is left out, so its count can be short.", "Energies are from the valence-band top, and states are counted down to −12 eV, or −17 for Cs 5p, K 3p and Pb 6s. A shell may have gaps between its marks, so its centre is a mean and needn't be a level. Weight in a distant band can pull a mark far out, and the centre too.", "The shares of the highest filled and the lowest empty state are means over any states that are degenerate with them. Those within 0.3 eV can differ, since a flatter band nearby can outweigh that state.", "The empty d shell of Cs isn't projected on, so the other atoms' shares take in part of that weight.", "These states are calculated without spin–orbit coupling, which would split Cs 5p and Pb 6p.", "The remaining notes are on the crystal's structure and ground state.", "The gap in r²SCAN is typically 20 to 30% too narrow, by our tests."], "caution": "Some of these results are doubtful; see the notes after them.", "structure": {"cell": {"a": 6.565, "b": 12.663, "c": 6.135}, "sites": [["Cs", "4c", 0, 0.2559, 0.25], ["K", "4c", 0, 0.583, 0.25], ["Pb", "4c", 0, 0.9463, 0.25], ["O", "4c", 0, 0.785, 0.25], ["O", "8e", 0.2128, 0, 0]], "relaxed_in": "r²SCAN", "starting_structure": "a calculated one, made by putting other elements into a structure from the Materials Project or the Crystallography Open Database and relaxing it with the learned potential PET-OMat"}, "values": {"filled_shells": {"Cs 5p": {"electrons_per_atom": 5.9, "centre_eV": -7.38, "lower_mark_eV": -7.6, "upper_mark_eV": -7.1}, "K 3p": {"electrons_per_atom": 6.0, "centre_eV": -11.67, "lower_mark_eV": -11.8, "upper_mark_eV": -11.6}, "Pb 6s": {"electrons_per_atom": 1.0, "centre_eV": -6.24, "lower_mark_eV": -7.0, "upper_mark_eV": -5.5}, "Pb 6p": {"electrons_per_atom": 1.0, "centre_eV": -2.42, "lower_mark_eV": -4.0, "upper_mark_eV": -1.4}, "O 2p": {"electrons_per_atom": 5.0, "centre_eV": -1.1, "lower_mark_eV": -3.6, "upper_mark_eV": -0.2}}, "shares_within_0.3_eV_of_the_valence_band_top_percent": {"O 2p": 95, "Pb 6p": 1, "the rest": 5}, "shares_within_0.3_eV_of_the_conduction_band_bottom_percent": {"O 2p": 41, "Pb 6s": 18, "Pb 6p": 1, "the rest": 41}, "shares_of_the_highest_filled_state_percent": {"O 2p": 94, "Pb 6p": 1, "the rest": 5}, "shares_of_the_lowest_empty_state_percent": {"O 2p": 37, "Pb 6s": 16, "Pb 6p": 1, "the rest": 47}}, "ground_state": {"method": "r²SCAN", "program": "our DFT code", "energy_above_hull_meV_per_atom": 12, "magnetic_order": "none"}, "notes_on_the_results": {"notes": ["The highest energy at which Cs 5p holds most of the states is −7.07 eV, and the next band begins 0.15 eV above that. The highest energy at which K 3p holds most of the states is −11.52 eV, and the next band begins 3.90 eV above that.", "The rest of the states lies in shells that aren't named, such as most elements' outer s, or in no orbital, as between the atoms. At the conduction-band bottom it is so large that the named shells are a poor description. Most metals' empty p shells aren't projected on, so their neighbours' counts and shares take in part of that weight.", "The remaining notes are on the crystal's structure and ground state.", "The crystal lies 12 meV per atom above another structure of this formula, one built by analogy with a form of CsKSnO₃, in space group C2/c."]}, "run_times": {"this_property": ["Our DFT code, r²SCAN single point with density of states (12 atoms, 100 k-points, 900-point k-mesh for the density of states): 12 s on 16 vCPUs (AMD EPYC)."]}}